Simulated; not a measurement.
{"material": "amorphous SiO₂/largely crystalline HfO₂ with an oxide layer of 50% Dy and 50% Nd", "family": "dipole layers between amorphous silica and largely crystalline hafnia", "design": {"dopant": "Dy", "codopant": "Nd", "share": 50}, "added_cations_1e14_per_cm2": {"Dy": 3.63, "Nd": 3.63}, "method": "Learned potentials made this structure. NEP89 quenched the two films, and PET-MAD relaxed them, and then, with every mass set to 25 u, melted the middle of the stack at 5000 K, held it at 3200 K for 4.5 ps, cooled it to 1400 K in 9 ps and then to 100 K, and relaxed it. r²SCAN in our DFT code at 500 eV (PAW, Γ point, dipole correction) then relaxed it for up to 12 steps, towards 0.12 eV/Å. Atoms tagged 0 stayed where the potentials put them, and those tagged 2 moved as one body. The undoped stacks' and crystalline oxides' values were calculated beforehand in our DFT code, with the same PAW files. A threshold shift is the vacuum step of a blank, which is the same stack with a layer of HfO₂, less this stack's. The learned potential is poor for open 4f shells, so it melted Y in place of Dy, and only the DFT relaxation tells the two apart. There Dy is trivalent, with its 4f electrons held in the core, so their levels are left out of the gap. The learned potential is poor for open 4f shells, so it melted La in place of Nd, and only the DFT relaxation tells the two apart. There Nd is trivalent, with its 4f electrons held in the core, so their levels are left out of the gap.", "check_against_measurements": "This method missed its check: for six elements, differences between mean shifts were 0.32 V off, where 0.25 was allowed and predicting no change gives 0.44. That supports a large change's direction, and not its size. The other quantities are unchecked. Measured with Dy alone, in other stacks: about −0.25 V from a 1 nm cap, of which an unknown share reached the interface (Van Elshocht et al., Journal of Vacuum Science and Technology B 27, 209, 2009). No measured shift was compared for Nd.", "limits": "There is no silicon channel, gate metal or fixed charge, and the layer was put at the interface by hand. The potentials have no explicit long-range electrostatics. PET-MAD's energies favour large dipoles more than r²SCAN's do, so it probably exaggerates differences between layers. The slab's free faces can set its gap. The melt's height is fixed by an assumed volume for each oxide, which the added thickness mostly repeats.", "note": "This is one small glass. Its step scatters from glass to glass by 0.6 to 1.2 V, depending on the layer, so only the mean of many is a prediction. A state's shares are as our DFT code divides it among the atoms, and another division would give other shares.", "caution": "Some of these results are doubtful; see the notes after them.", "zero_of_the_shifts": "The blank only adds HfO₂ to HfO₂, which should shift nothing, yet its vacuum step lies 0.26 ± 0.05 V from that of the stack with no layer, for an unknown cause. So the zero of these shifts is unsure by about that much, and those from the blank were mostly more negative than the measured ones.", "threshold_shift_of_all_cells_V": {"mean": -0.592, "standard_error": 0.069, "cells": 128, "mean_from_the_stack_with_no_layer": -0.327}, "r2SCAN": {"vacuum_step_hafnia_less_silica_eV": -2.903, "slab_gap_eV": 3.809, "highest_filled_state_shares": {"Si": 0.03, "O": 0.95, "Hf": 0.0, "Dy": 0.02, "Nd": 0.0}, "lowest_empty_state_shares": {"Si": 0.0, "O": 0.39, "Hf": 0.6, "Dy": 0.0, "Nd": 0.0}, "threshold_shift_V": 1.209, "largest_force_left_eV_per_angstrom": 0.119, "dopants": {"Dy": {"effective_coordination_number": 5.1, "oxygen_bond_angstrom": 2.23, "share_of_its_oxygens_on_Si": 0.59, "share_of_its_oxygens_on_Hf": 0.41}, "Nd": {"effective_coordination_number": 6.04, "oxygen_bond_angstrom": 2.429, "share_of_its_oxygens_on_Si": 0.55, "share_of_its_oxygens_on_Hf": 0.59}}, "Si_O_Si_bridges": 38, "oxygens_on_one_Si": 20, "O_O_bonds": 0}, "structure_from_the_learned_potentials": {"cell_angstrom": [10.5, 10.5, 29.0], "elements": "Si O O O O O Si O O O O O Si Si O Si O O O Si O O O Si O Si Si Si O O Si Si O Si Si Si O O O Si Si O Si O O Si O O O O O Si O Si O O O O Si O Si O Si O O O O O O O O O O O O O O O Hf Hf O O O O O Hf Hf Hf Hf O O O O O O O Hf O Hf Hf O Hf O Hf Hf O O O O O Hf O O O O O O Hf O O O Hf O O Hf Hf O Hf O O Hf O Hf Hf O Hf O O O O O O Hf Hf Dy O Nd Nd Nd O O O Dy O O O O O Nd O O O Dy Dy", "tags": "11011111001111111000010010000111011000100000100000101010101000101110011111122212122121211121221121222221222111211212211212111112221221221112221111111111111111111111", "positions_angstrom": [[9.893, 1.28, 11.542], [9.626, 5.157, 11.366], [5.498, 1.942, 7.648], [4.376, 7.768, 12.364], [0.554, 0.7, 12.47], [3.558, 10.152, 11.47], [2.462, 6.741, 9.294], [0.834, 7.209, 14.72], [8.62, 5.064, 6.548], [3.021, 6.167, 7.854], [4.068, 2.082, 12.424], [7.112, 5.7, 11.124], [3.279, 8.573, 11.416], [6.679, 5.236, 12.592], [4.854, 7.69, 15.002], [2.543, 5.356, 19.082], [3.415, 7.921, 9.932], [2.45, 4.68, 5.645], [6.457, 4.384, 7.877], [3.416, 8.642, 6.109], [3.221, 0.674, 7.288], [8.447, 5.942, 8.996], [1.993, 8.897, 6.905], [6.089, 3.212, 6.826], [0.157, 4.178, 13.49], [8.752, 9.887, 7.17], [2.376, 6.126, 6.34], [6.188, 8.374, 7.66], [5.011, 3.895, 5.822], [3.833, 1.632, 9.774], [4.306, 3.451, 13.244], [4.406, 1.03, 11.194], [9.232, 0.253, 5.871], [8.568, 6.214, 10.582], [9.346, 4.062, 12.586], [0.744, 7.982, 7.432], [3.233, 3.182, 7.641], [9.786, 8.64, 7.343], [1.038, 7.516, 8.96], [7.53, 5.58, 7.664], [8.826, 3.444, 6.449], [0.48, 1.343, 7.488], [0.002, 1.269, 5.929], [3.533, 9.895, 5.079], [2.246, 5.606, 10.394], [3.462, 3.5, 6.041], [7.404, 2.807, 5.978], [4.726, 8.61, 7.042], [8.807, 0.345, 8.49], [3.287, 2.171, 5.135], [2.725, 8.462, 16.444], [3.953, 1.818, 8.19], [9.06, 2.542, 12.156], [2.821, 0.724, 5.682], [2.926, 4.197, 13.588], [9.991, 2.781, 5.522], [7.943, 4.485, 13.351], [9.069, 2.975, 7.991], [5.508, 7.851, 13.535], [6.768, 6.92, 7.242], [9.789, 1.638, 8.548], [0.836, 6.633, 6.502], [1.695, 7.214, 16.089], [7.237, 9.408, 6.996], [5.954, 0.72, 11.128], [10.333, 1.775, 10.049], [8.877, 0.002, 11.499], [3.229, 7.18, 5.428], [1.272, 0.677, 5.168], [8.904, 7.694, 11.144], [6.461, 6.53, 13.511], [6.258, 8.562, 9.244], [5.77, 5.394, 19.33], [9.068, 5.293, 20.276], [6.102, 0.183, 18.072], [9.977, 5.324, 23.872], [1.92, 5.33, 23.911], [7.488, 3.582, 22.103], [2.177, 1.761, 18.434], [0.772, 0.074, 23.492], [8.702, 0.078, 18.348], [10.014, 3.574, 21.915], [1.921, 8.824, 23.911], [9.23, 9.109, 14.345], [4.722, 5.336, 23.853], [10.182, 0.055, 19.797], [3.352, 8.829, 22.377], [10.116, 3.52, 19.655], [8.137, 3.922, 16.364], [0.762, 8.661, 19.887], [4.723, 1.835, 23.855], [8.631, 7.287, 18.17], [10.014, 7.076, 21.915], [4.763, 7.081, 21.894], [7.327, 8.992, 16.352], [0.704, 7.47, 17.415], [8.605, 5.332, 22.399], [0.969, 5.355, 19.419], [8.604, 1.832, 22.399], [0.772, 7.077, 23.494], [7.49, 7.084, 22.104], [6.013, 0.084, 23.487], [4.722, 8.833, 23.851], [2.168, 8.838, 18.474], [0.774, 3.576, 23.494], [2.234, 0.076, 22.093], [4.762, 3.579, 21.898], [3.576, 10.395, 18.19], [7.487, 1.968, 16.119], [5.04, 3.371, 14.743], [6.014, 3.583, 23.486], [8.821, 1.838, 20.195], [3.534, 8.842, 20.18], [7.162, 5.334, 23.916], [3.565, 1.852, 20.043], [2.236, 3.579, 22.096], [9.977, 8.832, 23.871], [7.456, 8.897, 18.455], [6.109, 1.878, 20.034], [1.924, 1.825, 23.911], [7.097, 5.53, 16.181], [6.014, 7.084, 23.483], [6.111, 8.884, 20.039], [1.049, 0.062, 18.211], [4.93, 7.177, 19.795], [5.074, 2.053, 16.172], [9.797, 4.774, 15.959], [3.353, 1.828, 22.379], [7.164, 1.835, 23.921], [7.486, 0.085, 22.105], [4.936, 3.605, 19.706], [7.162, 8.835, 23.917], [3.352, 5.331, 22.379], [4.891, 0.094, 19.784], [2.234, 7.079, 22.092], [8.604, 8.834, 22.398], [8.798, 8.805, 20.234], [0.824, 1.829, 20.051], [5.376, 0.396, 15.198], [4.761, 0.082, 21.898], [9.982, 1.826, 23.868], [10.012, 0.072, 21.912], [9.937, 7.038, 19.686], [7.474, 1.732, 18.552], [10.359, 9.115, 12.522], [5.781, 3.09, 17.8], [1.388, 3.757, 15.583], [1.636, 5.801, 12.483], [9.024, 7.233, 15.77], [0.736, 3.067, 17.86], [1.824, 8.194, 12.032], [2.48, 5.772, 16.134], [7.568, 10.415, 14.763], [6.475, 9.109, 13.227], [3.513, 5.283, 20.392], [3.247, 4.059, 18.364], [3.154, 6.796, 18.563], [3.104, 2.075, 16.55], [4.921, 5.786, 16.62], [8.547, 3.482, 18.257], [5.345, 4.373, 12.413], [5.571, 7.726, 17.897], [7.076, 9.421, 10.966], [4.829, 9.286, 16.481]]}, "structure_after_r2SCAN": {"cell_angstrom": [10.5, 10.5, 29.0], "elements": "Si O O O O O Si O O O O O Si Si O Si O O O Si O O O Si O Si Si Si O O Si Si O Si Si Si O O O Si Si O Si O O Si O O O O O Si O Si O O O O Si O Si O Si O O O O O O O O O O O O O O O Hf Hf O O O O O Hf Hf Hf Hf O O O O O O O Hf O Hf Hf O Hf O Hf Hf O O O O O Hf O O O O O O Hf O O O Hf O O Hf Hf O Hf O O Hf O Hf Hf O Hf O O O O O O Hf Hf Dy O Nd Nd Nd O O O Dy O O O O O Nd O O O Dy Dy", "tags": "11011111001111111000010010000111011000100000100000101010101000101110011111122212122121211121221121222221222111211212211212111112221221221112221111111111111111111111", "positions_angstrom": [[9.741, 1.156, 11.474], [9.364, 4.999, 11.333], [5.498, 1.942, 7.648], [4.11, 7.549, 12.194], [0.307, 0.636, 12.54], [3.421, 10.064, 11.472], [2.403, 6.711, 9.259], [0.19, 7.272, 14.194], [8.62, 5.064, 6.548], [3.021, 6.167, 7.854], [3.74, 2.042, 12.375], [6.894, 5.557, 11.016], [3.068, 8.496, 11.332], [6.372, 5.106, 12.452], [4.397, 7.462, 14.794], [1.748, 5.4, 18.631], [3.298, 7.955, 9.828], [2.45, 4.68, 5.645], [6.457, 4.384, 7.877], [3.416, 8.642, 6.109], [3.221, 0.674, 7.288], [8.414, 5.948, 9.004], [1.993, 8.897, 6.905], [6.089, 3.212, 6.826], [-0.195, 3.95, 13.389], [8.752, 9.887, 7.17], [2.376, 6.126, 6.34], [6.188, 8.374, 7.66], [5.011, 3.895, 5.822], [3.856, 1.55, 9.767], [3.865, 3.497, 13.048], [4.259, 0.956, 11.24], [9.232, 0.253, 5.871], [8.361, 6.136, 10.588], [9.016, 3.85, 12.478], [0.744, 7.982, 7.432], [3.233, 3.182, 7.641], [9.786, 8.64, 7.343], [0.967, 7.462, 8.946], [7.53, 5.58, 7.664], [8.826, 3.444, 6.449], [0.48, 1.343, 7.488], [0.002, 1.269, 5.929], [3.533, 9.895, 5.079], [2.189, 5.575, 10.353], [3.462, 3.5, 6.041], [7.404, 2.807, 5.978], [4.726, 8.61, 7.042], [8.807, 0.345, 8.49], [3.287, 2.171, 5.135], [2.017, 8.558, 15.941], [3.953, 1.818, 8.19], [8.735, 2.35, 12.008], [2.821, 0.724, 5.682], [2.476, 4.242, 13.288], [9.991, 2.781, 5.522], [7.576, 4.247, 13.254], [9.069, 2.975, 7.991], [5.173, 7.649, 13.393], [6.768, 6.92, 7.242], [9.789, 1.638, 8.548], [0.836, 6.633, 6.502], [1.05, 7.279, 15.57], [7.237, 9.408, 6.996], [5.82, 0.68, 11.392], [10.317, 1.755, 10.066], [8.806, -0.161, 11.293], [3.229, 7.18, 5.428], [1.272, 0.677, 5.168], [8.697, 7.546, 11.29], [6.243, 6.408, 13.387], [6.216, 8.546, 9.247], [4.902, 5.416, 18.932], [8.256, 5.263, 19.879], [5.315, 0.208, 17.665], [9.137, 5.314, 23.468], [1.08, 5.32, 23.507], [6.648, 3.572, 21.699], [1.377, 1.681, 18.013], [-0.068, 0.064, 23.088], [7.912, 0.089, 17.98], [9.174, 3.564, 21.511], [1.081, 8.813, 23.507], [8.727, 9.237, 14.263], [3.882, 5.326, 23.449], [9.383, 0.032, 19.39], [2.512, 8.819, 21.973], [9.329, 3.504, 19.227], [7.605, 3.935, 15.839], [-0.04, 8.626, 19.42], [3.883, 1.825, 23.451], [7.93, 7.328, 17.788], [9.174, 7.066, 21.511], [3.923, 7.071, 21.49], [6.616, 8.97, 16.029], [0.006, 7.506, 16.845], [7.765, 5.322, 21.995], [0.163, 5.394, 18.945], [7.765, 1.822, 21.995], [-0.068, 7.066, 23.09], [6.65, 7.074, 21.7], [5.173, 0.074, 23.083], [3.882, 8.823, 23.447], [1.378, 8.829, 18.001], [-0.066, 3.565, 23.09], [1.394, 0.066, 21.689], [3.922, 3.569, 21.494], [2.802, 10.357, 17.783], [6.777, 1.958, 15.858], [4.478, 3.483, 14.607], [5.175, 3.573, 23.082], [8.018, 1.861, 19.8], [2.713, 8.85, 19.789], [6.322, 5.324, 23.512], [2.743, 1.876, 19.61], [1.397, 3.569, 21.692], [9.137, 8.822, 23.467], [6.686, 8.892, 18.077], [5.302, 1.878, 19.654], [1.084, 1.815, 23.507], [6.533, 5.485, 15.914], [5.175, 7.073, 23.079], [5.308, 8.926, 19.672], [0.233, 0.033, 17.783], [4.118, 7.239, 19.407], [4.384, 1.993, 15.861], [9.252, 4.889, 15.663], [2.514, 1.818, 21.975], [6.325, 1.825, 23.517], [6.646, 0.075, 21.701], [4.105, 3.595, 19.307], [6.322, 8.825, 23.513], [2.513, 5.321, 21.975], [4.106, 0.112, 19.375], [1.394, 7.069, 21.688], [7.764, 8.824, 21.994], [7.988, 8.796, 19.865], [0.019, 1.784, 19.644], [4.716, 0.378, 14.84], [3.921, 0.072, 21.494], [9.142, 1.816, 23.464], [9.173, 0.062, 21.508], [9.139, 7.013, 19.336], [6.702, 1.778, 18.143], [10.148, 9.044, 12.623], [4.981, 3.108, 17.476], [0.906, 3.853, 15.39], [1.144, 5.752, 12.238], [8.38, 7.271, 15.47], [0.013, 3.049, 17.474], [1.599, 8.126, 11.916], [1.912, 5.897, 15.636], [6.979, 10.456, 14.523], [6.087, 8.946, 13.143], [2.63, 5.215, 19.982], [2.488, 4.186, 17.821], [2.366, 6.85, 18.172], [2.399, 2.059, 16.198], [4.341, 5.666, 16.408], [7.849, 3.46, 17.799], [5.002, 4.326, 12.246], [4.848, 7.72, 17.556], [6.919, 9.361, 11.006], [4.145, 9.226, 16.051]]}, "notes_on_the_results": {"known_limit": "Where our DFT code holds a lanthanide's 4f shell in the core, it uses pslibrary's PAW files with an added f projector. That projector was set by agreement with VASP, so a repeat in VASP isn't wholly independent. "}, "run_times": ["melt and quench of 2 cells with the learned potential PET-MAD, 64 runs (164 atoms): 3,372 to 6,911 s each on 4 vCPUs (AMD EPYC).", "r²SCAN relaxation in our DFT code, 128 runs (164 atoms): 130 to 1,704 s each on 16 vCPUs (AMD EPYC, Intel Xeon).", "HSE06 single point in our DFT code, 4 runs (164 atoms): 450 to 790 s each on 16 vCPUs (AMD EPYC)."]}